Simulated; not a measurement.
{"formula": "Ba2MgIn4Sn3", "space_group": "P-4m2", "property": "Bader charges", "method": {"name": "r²SCAN, with Bader's analysis of the density", "program": "our DFT code", "known_error": "In our tests on over 100 crystals, our DFT code's and VASP's mean charges of an element differed by 0.01 e in the median, and by about 0.3 e at most, in perchlorates, where our DFT code's match a calculation with all the electrons."}, "notes": ["Sites are numbered by element in the order of the structure's list, and are given only where an element's atoms differ by 0.05 e or more.", "A Bader charge is not an oxidation state: in a salt it's usually smaller, and in an alloy it also counts how the atoms share the space.", "Our own script averages the atoms' charges, and gives any maximum of the density on a bond between two like atoms of a non-metal or metalloid to those atoms.", "Electrons between the atoms, as in an electride, count as an atom's unless the density has a maximum there.", "The values leave out spin–orbit coupling.", "The remaining notes are on the crystal's structure and ground state.", "r²SCAN puts grey tin, the reference for Sn, about 0.1 eV per atom too far below white tin, the metal (against the real difference in Mehl et al., arXiv:2010.07168). So a metal's formation energy can be about 0.1 eV too high for each Sn atom, as our fit to measured intermetallics also finds, with a wide scatter. That changes its energy above the hull only where elemental Sn is a competing phase."], "values": {"mean_charges_e": {"Ba": 1.29, "Mg": 1.23, "In": -0.52, "Sn": -0.58}, "charges_of_unlike_sites_e": {"In1": -0.07, "In2": -0.09, "In3": -0.95}, "mean_basin_volumes_Å3": {"Ba": 31.2, "Mg": 11.4, "In": 33.5, "Sn": 34.6}}, "structure": {"cell": {"a": 5.192, "c": 11.564}, "sites": [["Ba", "2g", 0, 0.5, 0.2469], ["Mg", "1a", 0, 0, 0], ["In", "1c", 0.5, 0.5, 0.5], ["In", "1d", 0, 0, 0.5], ["In", "2g", 0, 0.5, 0.8746], ["Sn", "1b", 0.5, 0.5, 0], ["Sn", "2g", 0, 0.5, 0.6268]], "relaxed_in": "r²SCAN", "starting_structure": "a calculated one from the Alexandria database"}, "ground_state": {"method": "r²SCAN", "program": "our DFT code", "energy_above_hull_meV_per_atom": 78, "magnetic_order": "none"}, "run_times": {"this_property": ["Our DFT code, r²SCAN single point with Bader charges (10 atoms, 294 k-points): 36 s on 4 vCPUs (AMD EPYC)."]}}